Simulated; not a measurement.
{"formula": "TiMnIr6", "space_group": "P4/mmm", "property": "plasma frequency and Fermi velocity", "method": {"name": "r²SCAN", "program": "The DFT code and BoltzTraP2 26.3.1", "known_error": "In our tests on 28 metals, its plasma frequencies missed the measured ones by 13% in the median and were mostly too high, most of all in the magnets Fe and FeSn, at 1.7 and 2.6 times the measured."}, "notes": ["BoltzTraP2 interpolated the bands from 4056 irreducible k-points. The sums over the Fermi surface are at 300 K, without spin–orbit coupling. The plasma frequency is Drude's, unscreened. All electrons are taken to have one mean free path λ, which isn't calculated. Correlations that make electrons heavier are left out.", "These are the figures of the magnetic order that is given, and can change much with that order.", "The remaining notes are on the crystal's structure and ground state.", "r²SCAN can give a metal moments that are too large, or that the real one lacks, and can choose the wrong order."], "structure": {"cell": {"a": 5.43, "c": 3.832}, "sites": [["Ti", "1a", 0, 0, 0], ["Mn", "1c", 0.5, 0.5, 0], ["Ir", "2f", 0, 0.5, 0], ["Ir", "4k", 0.2526, 0.2526, 0.5]], "relaxed_in": "r²SCAN", "starting_structure": "a calculated one from the Alexandria database"}, "values": {"plasma_frequency_eV": 4.43, "rms_fermi_velocity_1e5_m_per_s": 3.7, "resistivity_times_mean_free_path_1e-16_ohm_m2": 10.4, "lowest_plasma_frequency_eV": 4.23, "highest_plasma_frequency_eV": 4.8, "resistivity_times_mean_free_path_along_best_axis_1e-16_ohm_m2": 8.78, "resistivity_times_mean_free_path_along_worst_axis_1e-16_ohm_m2": 11.5}, "ground_state": {"method": "r²SCAN", "program": "dft", "energy_above_hull_meV_per_atom": 20, "magnetic_order": "antiferromagnetic"}, "notes_on_the_results": {"notes": ["The plasma frequency is 4.23 eV in the ab plane and 4.80 along c, with a root mean square of 4.43. On their own k-mesh, these sums have 0.78 states per eV and atom at the Fermi level.", "The resistivity times λ is 11.5 × 10⁻¹⁶ Ω m² in the ab plane and 8.78 along c, with a harmonic mean of 10.4."]}, "run_times": {"this_property": ["r²SCAN single point with band energies, 26 runs (16 atoms, 400 k-points, spin-polarised): from 25 s (bands at 48 k-points) to 89 s (bands at 320 k-points) on 16 vCPUs (AMD EPYC), summing to 25 min.", "BoltzTraP2, band interpolation and Boltzmann transport, 5 runs (16 atoms, 28 bands): from 8 s (48 irreducible k-points) to 42 s (1,530 irreducible k-points) on 4 vCPUs (AMD EPYC), summing to 82 s.", "BoltzTraP2, band interpolation and Boltzmann transport (16 atoms, 28 bands, 4,056 irreducible k-points): 97 s on 32 vCPUs (Intel Xeon).", "Together these used 7.7 vCPU-hours."]}}